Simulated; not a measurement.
{"formula": "Cs2PdTeS", "space_group": "Imm2", "property": "effective masses", "method": {"name": "r²SCAN+rVV10 without spin–orbit coupling or phonons, as the bare bands' conductivity masses, averaged over each edge's carriers at 300 K", "program": "The DFT code and BoltzTraP2 26.3.1", "known_error": "In our tests against HSE06 with spin–orbit coupling, r²SCAN's mean masses were 8% off for the electrons of 12 semiconductors and 13% off for the holes of nine, which were mostly too light."}, "notes": ["A carrier's mass is the harmonic mean over directions.", "The distance to the next band is the least at one k-point, among the states within 0.1 eV of the edge.", "Spin–orbit coupling on its heavy atoms can change the masses markedly.", "Coordinates of k are in the reciprocal axes of the conventional cell.", "The remaining notes are on the crystal's structure and ground state.", "Without spin–orbit coupling, a narrow gap in r²SCAN+rVV10 of a compound of Sb, Te, Hg or Tl can be too wide as well as too narrow."], "structure": {"cell": {"a": 3.866, "b": 10.878, "c": 7.899}, "sites": [["Cs", "4d", 0, 0.1887, 0], ["Pd", "2a", 0, 0, 0.4509], ["Te", "2b", 0, 0.5, 0.1751], ["S", "2b", 0, 0.5, 0.7624]], "relaxed_in": "r²SCAN+rVV10", "starting_structure": "a calculated one from the Open Quantum Materials Database"}, "values": {"electron_mass_mₑ": 1.1, "electron_masses_by_direction_mₑ": {"along a": 0.71, "along c": 1.0, "along b": 4.5}, "electron_density_of_states_mass_mₑ": 3.3, "effective_density_of_conduction_states_at_300_K_per_cm3": 1.5e+20, "conduction_bottom_at": "near k = (0.29, 0.03, 0.54)", "distance_to_the_next_conduction_band_eV": 1.84, "hole_mass_mₑ": 1.3, "hole_masses_by_direction_mₑ": {"along a": 0.94, "along c": 0.99, "along b": 3.5}, "hole_density_of_states_mass_mₑ": 1.7, "effective_density_of_valence_states_at_300_K_per_cm3": 5.6e+19, "valence_top_at": "Γ", "distance_to_the_next_valence_band_eV": 0.15}, "ground_state": {"method": "r²SCAN+rVV10", "program": "dft", "energy_above_hull_meV_per_atom": 31, "magnetic_order": "none"}, "run_times": {"this_property": ["r²SCAN+rVV10 single point with band energies, 3 runs (5 atoms, 72 k-points): from 10 s (bands at 1 k-point) to 20 s (bands at 64 k-points) on 4 vCPUs (Intel Xeon), summing to 41 s.", "r²SCAN+rVV10 single point with band energies, 4 runs (5 atoms, 72 k-points): from 8 s (bands at 280 k-points) to 14 s (bands at 320 k-points) on 16 vCPUs (Intel Xeon), summing to 44 s.", "BoltzTraP2, band interpolation and Boltzmann transport (5 atoms, 3 bands, 570 irreducible k-points): 27 s on 4 vCPUs (AMD EPYC).", "Together these used 16 vCPU-minutes."]}}